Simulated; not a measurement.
{"formula": "NbSi", "space_group": "Pnma", "property": "orbital make-up of the electronic states", "method": {"name": "r²SCAN, with Löwdin's projections of the states", "program": "our DFT code", "known_error": "In our tests on 61 crystals, our DFT code and VASP agreed within 0.05 eV on a centre and 1 point on a share nine times in ten, but another choice of orbitals often changes a share by 10 to 60% of itself, and typically moves a centre by 0.1 eV, or by 0.3 for an early metal's d and 0.7 for a metal's p."}, "notes": ["Our DFT code projects the states on free atoms' orbitals, made orthogonal by Löwdin's method, and our own script averages over energy, so counts and shares are approximate.", "A shell's centre is the mean energy of the middle 80% of its filled states, over all its element's atoms, and its marks are the means around their 10% and 90% points. Its count includes its share of the bonds, so a formally empty shell has one too.", "Energies are from the Fermi level, and states are counted down to −17 eV. A shell may have gaps between its marks, so its centre is a mean and needn't be a level. Weight in a distant band can pull a mark far out, and the centre too.", "Densities of states are of both spins, and are converged to about 5%, except beside narrow peaks and in dips. Those at the Fermi level are averaged over about 0.1 eV, so beside a steep edge they take in its tail.", "The rest of the states lies in shells that aren't named, such as most elements' outer s, or in no orbital, as between the atoms. Most metals' empty p shells aren't projected on, so their neighbours' counts and shares take in part of that weight."], "structure": {"cell": {"a": 6.513, "b": 3.757, "c": 5.023}, "sites": [["Nb", "4c", 0.1782, 0.25, 0.1281], ["Si", "4c", 0.0435, 0.25, 0.6393]], "relaxed_in": "r²SCAN", "starting_structure": "a calculated one from the Open Quantum Materials Database"}, "values": {"filled_shells": {"Nb 4d": {"electrons_per_atom": 4.5, "centre_eV": -3.02, "lower_mark_eV": -7.0, "upper_mark_eV": -0.6}, "Si 3p": {"electrons_per_atom": 2.7, "centre_eV": -4.64, "lower_mark_eV": -8.4, "upper_mark_eV": -2.3}}, "states_at_the_fermi_level_per_eV_per_atom": 0.54, "mean_states_per_eV_per_atom_in_ranges_from_the_fermi_level": {"−1.5 to 0 eV": 0.37, "−0.3 to 0 eV": 0.49, "0 to 0.3 eV": 0.54, "0 to 1.5 eV": 0.74}, "shares_at_the_fermi_level_percent": {"Nb 4d": 82, "Si 3p": 11, "the rest": 7}, "states_at_the_fermi_level_per_eV_per_atom_of_its_element": {"Nb 4d": 0.88, "Si 3p": 0.12}}, "ground_state": {"method": "r²SCAN", "program": "our DFT code", "energy_above_hull_meV_per_atom": 60, "magnetic_order": "none"}, "notes_on_the_results": {"notes": ["Within 1.5 eV of the Fermi level the density of states, per eV and atom and averaged over about 0.1 eV, is highest (0.91) at the upper end of that range. Within 1.5 eV of the Fermi level it is lowest (0.19) at −1.35 eV.", "The remaining notes are on the crystal's structure and ground state.", "Another structure of this formula, one from Alexandria in space group Cmcm, lies 19 meV per atom below the crystal."]}, "run_times": {"this_property": ["Our DFT code, r²SCAN single point with density of states (8 atoms, 420 k-points, 2,340-point k-mesh for the density of states): 15 s on 16 vCPUs (AMD EPYC)."]}}